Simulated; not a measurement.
{"series": "Guests between the atoms in Cu2O (Pn-3m)", "what_changes": "the guest", "about": "These values are gathered from the members' own records, and the series may have further members that aren't given here. A pair of members is compared in the methods that have both. The methods disagree on it if two put it in opposite orders, each by more than any stated margin, and it's otherwise too close to tell if one is within that margin. Signs are counted likewise. A percentage is null where the mean size is within the margin. Agreement between methods doesn't show that they're right.", "quantities": [{"quantity": "the donor level, at which it stops being positive, in eV below the conduction-band bottom", "methods_and_checks": ["Each member is one guest atom in a supercell at one k-point, corrected for the cell's size, and usually by a larger cell in r²SCAN, which in narrow gaps has four. With VASP its structures were searched for in PBEsol and relaxed in r²SCAN, with rVV10 where that is named. The hybrids HSE06 and DD-RSH-CAM, in our DFT code, start mainly from those and from each other's, and r²SCAN's levels are set against HSE06's band edges, so the three aren't independent. Spin–orbit coupling is left out. Where an element has several sites, members may be on different ones. A value that isn't settled is left out, and the members' own records have further doubts. On 104 measured levels r²SCAN was 14% of the gap off on average, which passed our mark. It missed on 3d metals on a site and in Ge. On 105 measured levels HSE06 was 13% of the gap off on average, which passed our mark. It missed on 3d metals on a site, on interstitials and in Ge. On 98 measured levels DD-RSH-CAM was 16% of the gap off on average, which passed our mark. It missed on 3d metals on a site, on interstitials, in Ge, on single acceptors, on interstitial hydrogen and on 3d metals. The tests of the method as it's run here weren't blind: the calculation, and our rules for which values count, were refined after results on those cases had been seen, though nothing was fitted to them. In earlier blind tests against measurement, all three passed our mark on hydrogen and missed it on single donors, and r²SCAN passed it on 3d metals and missed it on single acceptors. A level in the gap is never negative, so the tally of signs says nothing here."], "members": [{"member": "H", "note": "It isn't settled in DD-RSH-CAM. It was also given starting structures that our other runs suggested, which other members may have lacked.", "r²SCAN": 1.15, "HSE06": 1.27}, {"member": "Li", "note": "A spread carrier makes it less sure in HSE06. It isn't settled in r²SCAN and DD-RSH-CAM. It was also given starting structures that our other runs suggested, which other members may have lacked.", "HSE06": 0.37}, {"member": "C", "note": "None was found in HSE06. None is counted, though there may be one, in r²SCAN. It isn't settled in DD-RSH-CAM. It was also given starting structures that our other runs suggested, which other members may have lacked. At a charge of +2 it has taken one O's site in r²SCAN, so the atom without a site is the host's."}, {"member": "N", "note": "None is counted, though there may be one, in r²SCAN. It isn't settled in DD-RSH-CAM. It was also given starting structures that our other runs suggested, which other members may have lacked.", "HSE06": 1.9}, {"member": "F", "note": "None is counted, though there may be one, in r²SCAN and HSE06. It isn't settled in DD-RSH-CAM."}, {"member": "Na", "note": "It isn't settled in DD-RSH-CAM.", "r²SCAN": 0.56, "HSE06": 0.32}, {"member": "Si", "note": "It is (+2/0) in DD-RSH-CAM. None is counted, though there may be one, in r²SCAN and HSE06. It was also given starting structures that our other runs suggested, which other members may have lacked.", "DD-RSH-CAM": 2.22}, {"member": "Cl", "note": "None was found in r²SCAN. None is counted, though there may be one, in HSE06. It isn't settled in DD-RSH-CAM."}, {"member": "Ar", "note": "None is counted, though there may be one, in each method."}, {"member": "Cr", "note": "It is (+2/0) in r²SCAN. It isn't settled in DD-RSH-CAM. It was also given starting structures that our other runs suggested, which other members may have lacked. At a charge of +2 and 0 it has taken one Cu's site in r²SCAN, so the atom without a site is the host's.", "r²SCAN": 1.65, "HSE06": 1.43}, {"member": "Mn", "note": "It isn't settled in DD-RSH-CAM. It was also given starting structures that our other runs suggested, which other members may have lacked. At a charge of +1 and 0 it has taken one Cu's site in r²SCAN, so the atom without a site is the host's.", "r²SCAN": 1.36, "HSE06": 1.27}, {"member": "Co", "note": "It isn't settled in DD-RSH-CAM. It was also given starting structures that our other runs suggested, which other members may have lacked. At a charge of 0 and −1 it has taken one Cu's site in r²SCAN, so the atom without a site is the host's.", "r²SCAN": 0.98, "HSE06": 0.87}, {"member": "Ni", "note": "It isn't settled in DD-RSH-CAM. At a charge of 0 it has taken one Cu's site in r²SCAN, so the atom without a site is the host's.", "r²SCAN": 1.12, "HSE06": 0.97}, {"member": "Zn", "note": "None is counted, though there may be one, in r²SCAN. It isn't settled in DD-RSH-CAM. It was also given starting structures that our other runs suggested, which other members may have lacked.", "HSE06": 1.45}, {"member": "Ru", "note": "It isn't settled in DD-RSH-CAM. It was also given starting structures that our other runs suggested, which other members may have lacked. At a charge of +2 and +1 it has taken one Cu's site in r²SCAN, so the atom without a site is the host's.", "r²SCAN": 0.88, "HSE06": 1.04}, {"member": "Pd", "note": "It isn't settled in DD-RSH-CAM. It was also given starting structures that our other runs suggested, which other members may have lacked. At a charge of +1 it has taken one Cu's site in r²SCAN, so the atom without a site is the host's.", "r²SCAN": 1.19}, {"member": "Ag", "note": "It isn't settled in DD-RSH-CAM. It was also given starting structures that our other runs suggested, which other members may have lacked.", "r²SCAN": 0.97, "HSE06": 0.82}, {"member": "Pt", "note": "It isn't settled in DD-RSH-CAM. It was also given starting structures that our other runs suggested, which other members may have lacked. At a charge of +1 and 0 it has taken one Cu's site in r²SCAN, so the atom without a site is the host's.", "r²SCAN": 1.27, "HSE06": 1.52}]}, {"quantity": "the acceptor level, at which it turns negative, in eV above the valence-band top", "methods_and_checks": ["Each member is one guest atom in a supercell at one k-point, corrected for the cell's size, and usually by a larger cell in r²SCAN, which in narrow gaps has four. With VASP its structures were searched for in PBEsol and relaxed in r²SCAN, with rVV10 where that is named. The hybrids HSE06 and DD-RSH-CAM, in our DFT code, start mainly from those and from each other's, and r²SCAN's levels are set against HSE06's band edges, so the three aren't independent. Spin–orbit coupling is left out. Where an element has several sites, members may be on different ones. A value that isn't settled is left out, and the members' own records have further doubts. On 104 measured levels r²SCAN was 14% of the gap off on average, which passed our mark. It missed on 3d metals on a site and in Ge. On 105 measured levels HSE06 was 13% of the gap off on average, which passed our mark. It missed on 3d metals on a site, on interstitials and in Ge. On 98 measured levels DD-RSH-CAM was 16% of the gap off on average, which passed our mark. It missed on 3d metals on a site, on interstitials, in Ge, on single acceptors, on interstitial hydrogen and on 3d metals. The tests of the method as it's run here weren't blind: the calculation, and our rules for which values count, were refined after results on those cases had been seen, though nothing was fitted to them. In earlier blind tests against measurement, all three passed our mark on hydrogen and missed it on single donors, and r²SCAN passed it on 3d metals and missed it on single acceptors. A level in the gap is never negative, so the tally of signs says nothing here."], "members": [{"member": "H", "note": "It isn't settled in DD-RSH-CAM. It was also given starting structures that our other runs suggested, which other members may have lacked.", "r²SCAN": 1.65, "HSE06": 1.59}, {"member": "Li", "note": "None is counted, though there may be one, in HSE06. It isn't settled in r²SCAN and DD-RSH-CAM. It was also given starting structures that our other runs suggested, which other members may have lacked."}, {"member": "C", "note": "None was found in HSE06. It isn't settled in DD-RSH-CAM. It was also given starting structures that our other runs suggested, which other members may have lacked. At a charge of +2 it has taken one O's site in r²SCAN, so the atom without a site is the host's.", "r²SCAN": 2.02}, {"member": "N", "note": "It isn't settled in DD-RSH-CAM. It was also given starting structures that our other runs suggested, which other members may have lacked.", "r²SCAN": 1.24, "HSE06": 1.1}, {"member": "F", "note": "It rests on a trapped carrier's orbital in r²SCAN. It isn't settled in DD-RSH-CAM.", "r²SCAN": 0.6, "HSE06": 0.82}, {"member": "Na", "note": "None was found in r²SCAN. None is counted, though there may be one, in HSE06. It isn't settled in DD-RSH-CAM."}, {"member": "Si", "note": "None is counted, though there may be one, in DD-RSH-CAM. It isn't settled in r²SCAN. It was also given starting structures that our other runs suggested, which other members may have lacked.", "HSE06": 1.14}, {"member": "Cl", "note": "It isn't settled in DD-RSH-CAM.", "r²SCAN": 1.25, "HSE06": 0.95}, {"member": "Ar", "note": "None is counted, though there may be one, in each method."}, {"member": "Ti", "note": "None is counted, though there may be one, in r²SCAN and HSE06. It isn't settled in DD-RSH-CAM. It was also given starting structures that our other runs suggested, which other members may have lacked. At a charge of +2 and +1 it has taken one Cu's site in r²SCAN, so the atom without a site is the host's."}, {"member": "Cr", "note": "None is counted, though there may be one, in r²SCAN and HSE06. It isn't settled in DD-RSH-CAM. It was also given starting structures that our other runs suggested, which other members may have lacked. At a charge of +2 and 0 it has taken one Cu's site in r²SCAN, so the atom without a site is the host's."}, {"member": "Mn", "note": "None was found in HSE06. None is counted, though there may be one, in r²SCAN. It isn't settled in DD-RSH-CAM. It was also given starting structures that our other runs suggested, which other members may have lacked. At a charge of +1 and 0 it has taken one Cu's site in r²SCAN, so the atom without a site is the host's."}, {"member": "Fe", "note": "None is counted, though there may be one, in r²SCAN and HSE06. It isn't settled in DD-RSH-CAM. At a charge of +1 it has taken one Cu's site in r²SCAN, so the atom without a site is the host's."}, {"member": "Co", "note": "It isn't settled in DD-RSH-CAM. It was also given starting structures that our other runs suggested, which other members may have lacked. At a charge of 0 and −1 it has taken one Cu's site in r²SCAN, so the atom without a site is the host's.", "r²SCAN": 1.64, "HSE06": 1.84}, {"member": "Ni", "note": "None is counted, though there may be one, in r²SCAN and HSE06. It isn't settled in DD-RSH-CAM. At a charge of 0 it has taken one Cu's site in r²SCAN, so the atom without a site is the host's."}, {"member": "Zn", "note": "None is counted, though there may be one, in r²SCAN. It isn't settled in HSE06 and DD-RSH-CAM. It was also given starting structures that our other runs suggested, which other members may have lacked."}, {"member": "Ru", "note": "It isn't settled in DD-RSH-CAM. It was also given starting structures that our other runs suggested, which other members may have lacked. At a charge of +2 and +1 it has taken one Cu's site in r²SCAN, so the atom without a site is the host's.", "r²SCAN": 1.2, "HSE06": 1.81}, {"member": "Pd", "note": "It isn't settled in DD-RSH-CAM. It was also given starting structures that our other runs suggested, which other members may have lacked. At a charge of +1 it has taken one Cu's site in r²SCAN, so the atom without a site is the host's.", "r²SCAN": 1.3, "HSE06": 1.69}, {"member": "Ag", "note": "It isn't settled in DD-RSH-CAM. It was also given starting structures that our other runs suggested, which other members may have lacked.", "r²SCAN": 1.45, "HSE06": 1.37}, {"member": "Pt", "note": "None is counted, though there may be one, in r²SCAN and HSE06. It isn't settled in DD-RSH-CAM. It was also given starting structures that our other runs suggested, which other members may have lacked. At a charge of +1 and 0 it has taken one Cu's site in r²SCAN, so the atom without a site is the host's."}], "agreement": {"margin": 0.05, "HSE06 against r²SCAN": {"on_each_member's_sign": {"agree": 8, "disagree": 0}, "on_each_pair's_order": {"agree": 17, "disagree": 5, "too_close_to_tell": 6}, "mean_difference": 0.105, "mean_absolute_difference_as_percent_of_the_mean_size": 19.4, "mean_absolute_difference_in_changes_between_members_as_percent_of_their_mean_size": 99.5}}}, {"quantity": "formation energy from the elements at 0 K, with the Fermi level in mid-gap, in eV", "methods_and_checks": ["The guest comes from its element at 0 K, and any atom that it replaces returns to its own, so no compound limits their chemical potentials. The Fermi level is in the middle of HSE06's gap, and each method has its own lowest charge there. The elements have r²SCAN's structures and magnetic orders in each method, but for weak moments and moves worth under 0.05 eV, and any change that r²SCAN found in a larger supercell is added in each. Unless it's noted otherwise, the r²SCAN and rev-vdW-DF2 values are VASP's, shifted by our DFT code's difference from it on single points in r²SCAN. The HSE06 value comes from the same code and supercells as its levels, with no dispersion forces. The rev-vdW-DF2 value comes from single points in VASP on r²SCAN's structures and spins, at each charge within 0.5 eV of the lowest in r²SCAN. HSE06's and rev-vdW-DF2's formation energies haven't been checked against measurements."], "members": [{"member": "H", "note": "It was also given starting structures that our other runs suggested, which other members may have lacked.", "r²SCAN": 0.96, "HSE06": 1.36, "rev-vdW-DF2": 1.06}, {"member": "Li", "note": "It was also given starting structures that our other runs suggested, which other members may have lacked.", "r²SCAN": -0.46, "HSE06": 0.08, "rev-vdW-DF2": -0.51}, {"member": "C", "note": "It was also given starting structures that our other runs suggested, which other members may have lacked. At a charge of +2 it has taken one O's site in r²SCAN, so the atom without a site is the host's.", "r²SCAN": 2.47, "HSE06": 3.08, "rev-vdW-DF2": 2.35}, {"member": "N", "note": "It was also given starting structures that our other runs suggested, which other members may have lacked.", "r²SCAN": 2.15, "HSE06": 3.51, "rev-vdW-DF2": 2.17}, {"member": "F", "r²SCAN": -1.94, "HSE06": -1.34, "rev-vdW-DF2": -1.7}, {"member": "Na", "r²SCAN": 0.28, "HSE06": 0.95, "rev-vdW-DF2": 0.43}, {"member": "Cl", "note": "The charge in mid-gap is 0 in r²SCAN, −1 in HSE06, 0 in rev-vdW-DF2.", "r²SCAN": 0.68, "HSE06": 1.7, "rev-vdW-DF2": 0.8}, {"member": "Cr", "note": "HSE06's value rests on elemental Cr, and a hybrid is poorly suited to a magnetic metal. It was also given starting structures that our other runs suggested, which other members may have lacked. At a charge of +2 and 0 it has taken one Cu's site in r²SCAN, so the atom without a site is the host's.", "r²SCAN": 0.83, "HSE06": 1.44, "rev-vdW-DF2": 1.41}, {"member": "Mn", "note": "HSE06's value rests on elemental Mn, and a hybrid is poorly suited to a magnetic metal. It was also given starting structures that our other runs suggested, which other members may have lacked. At a charge of +1 and 0 it has taken one Cu's site in r²SCAN, so the atom without a site is the host's.", "r²SCAN": 0.63, "HSE06": 1.1, "rev-vdW-DF2": 1.34}, {"member": "Fe", "note": "At a charge of +1 it has taken one Cu's site in r²SCAN, so the atom without a site is the host's.", "r²SCAN": 2.08, "rev-vdW-DF2": 2.4}, {"member": "Co", "note": "HSE06's value rests on elemental Co, and a hybrid is poorly suited to a magnetic metal. It was also given starting structures that our other runs suggested, which other members may have lacked. At a charge of 0 and −1 it has taken one Cu's site in r²SCAN, so the atom without a site is the host's.", "r²SCAN": 2.18, "HSE06": 2.22, "rev-vdW-DF2": 2.61}, {"member": "Ni", "note": "The charge in mid-gap is 0 in r²SCAN, +1 in HSE06, 0 in rev-vdW-DF2. HSE06's value rests on elemental Ni, and a hybrid is poorly suited to a magnetic metal. At a charge of 0 it has taken one Cu's site in r²SCAN, so the atom without a site is the host's.", "r²SCAN": 2.12, "HSE06": 2.31, "rev-vdW-DF2": 2.12}, {"member": "Zn", "note": "It was also given starting structures that our other runs suggested, which other members may have lacked.", "r²SCAN": 1.32, "rev-vdW-DF2": 1.37}, {"member": "Ru", "note": "The charge in mid-gap is +1 in r²SCAN, 0 in HSE06, −1 in rev-vdW-DF2. HSE06's value rests on elemental Ru, and a hybrid is poorly suited to a metal with partly filled d bands. It was also given starting structures that our other runs suggested, which other members may have lacked. At a charge of +2 and +1 it has taken one Cu's site in r²SCAN, so the atom without a site is the host's.", "r²SCAN": 3.51, "HSE06": 4.06, "rev-vdW-DF2": 3.92}, {"member": "Ag", "note": "The charge in mid-gap is +1 in r²SCAN, +1 in HSE06, 0 in rev-vdW-DF2. It was also given starting structures that our other runs suggested, which other members may have lacked.", "r²SCAN": 2.35, "HSE06": 3.3, "rev-vdW-DF2": 2.45}, {"member": "Pt", "note": "HSE06's value rests on elemental Pt, and a hybrid is poorly suited to a metal with partly filled d bands. It was also given starting structures that our other runs suggested, which other members may have lacked. At a charge of +1 and 0 it has taken one Cu's site in r²SCAN, so the atom without a site is the host's.", "r²SCAN": 2.46, "HSE06": 3.0, "rev-vdW-DF2": 2.66}], "agreement": {"margin": 0.1, "all methods": {"on_each_member's_sign": {"agree": 15, "disagree": 0, "too_close_to_tell": 1}, "on_each_pair's_order": {"agree": 95, "disagree": 13, "too_close_to_tell": 12}}, "rev-vdW-DF2 against r²SCAN": {"on_each_member's_sign": {"agree": 16, "disagree": 0}, "on_each_pair's_order": {"agree": 101, "disagree": 4, "too_close_to_tell": 15}, "mean_difference": 0.204, "mean_absolute_difference_as_percent_of_the_mean_size": 13.6, "mean_absolute_difference_in_changes_between_members_as_percent_of_their_mean_size": 17.6}, "HSE06 against r²SCAN": {"on_each_member's_sign": {"agree": 13, "disagree": 0, "too_close_to_tell": 1}, "on_each_pair's_order": {"agree": 78, "disagree": 7, "too_close_to_tell": 6}, "mean_difference": 0.611, "mean_absolute_difference_as_percent_of_the_mean_size": 37.1, "mean_absolute_difference_in_changes_between_members_as_percent_of_their_mean_size": 22.6}}}, {"quantity": "its charge with the Fermi level in mid-gap", "methods_and_checks": ["Each member is one guest atom in a supercell at one k-point, corrected for the cell's size, and usually by a larger cell in r²SCAN, which in narrow gaps has four. With VASP its structures were searched for in PBEsol and relaxed in r²SCAN, with rVV10 where that is named. The hybrids HSE06 and DD-RSH-CAM, in our DFT code, start mainly from those and from each other's, and r²SCAN's levels are set against HSE06's band edges, so the three aren't independent. Spin–orbit coupling is left out. Where an element has several sites, members may be on different ones. A value that isn't settled is left out, and the members' own records have further doubts. On 104 measured levels r²SCAN was 14% of the gap off on average, which passed our mark. It missed on 3d metals on a site and in Ge. On 105 measured levels HSE06 was 13% of the gap off on average, which passed our mark. It missed on 3d metals on a site, on interstitials and in Ge. On 98 measured levels DD-RSH-CAM was 16% of the gap off on average, which passed our mark. It missed on 3d metals on a site, on interstitials, in Ge, on single acceptors, on interstitial hydrogen and on 3d metals. The tests of the method as it's run here weren't blind: the calculation, and our rules for which values count, were refined after results on those cases had been seen, though nothing was fitted to them. In earlier blind tests against measurement, all three passed our mark on hydrogen and missed it on single donors, and r²SCAN passed it on 3d metals and missed it on single acceptors. In the tallies, a charge of 0 or two equal charges count as too close to tell."], "members": [{"member": "H", "note": "It was also given starting structures that our other runs suggested, which other members may have lacked.", "r²SCAN": 0.0, "HSE06": 0.0}, {"member": "Li", "note": "It was also given starting structures that our other runs suggested, which other members may have lacked.", "r²SCAN": 1.0, "HSE06": 1.0}, {"member": "C", "note": "It was also given starting structures that our other runs suggested, which other members may have lacked. At a charge of +2 it has taken one O's site in r²SCAN, so the atom without a site is the host's.", "r²SCAN": 0.0, "HSE06": 0.0}, {"member": "N", "note": "It was also given starting structures that our other runs suggested, which other members may have lacked.", "r²SCAN": 0.0, "HSE06": 0.0}, {"member": "F", "r²SCAN": -1.0, "HSE06": -1.0}, {"member": "Na", "r²SCAN": 1.0, "HSE06": 1.0}, {"member": "Cl", "r²SCAN": 0.0, "HSE06": -1.0}, {"member": "Cr", "note": "It was also given starting structures that our other runs suggested, which other members may have lacked. At a charge of +2 and 0 it has taken one Cu's site in r²SCAN, so the atom without a site is the host's.", "r²SCAN": 0.0, "HSE06": 0.0}, {"member": "Mn", "note": "It was also given starting structures that our other runs suggested, which other members may have lacked. At a charge of +1 and 0 it has taken one Cu's site in r²SCAN, so the atom without a site is the host's.", "r²SCAN": 0.0, "HSE06": 0.0}, {"member": "Fe", "note": "At a charge of +1 it has taken one Cu's site in r²SCAN, so the atom without a site is the host's.", "r²SCAN": 1.0}, {"member": "Co", "note": "It was also given starting structures that our other runs suggested, which other members may have lacked. At a charge of 0 and −1 it has taken one Cu's site in r²SCAN, so the atom without a site is the host's.", "r²SCAN": 1.0, "HSE06": 1.0}, {"member": "Ni", "note": "At a charge of 0 it has taken one Cu's site in r²SCAN, so the atom without a site is the host's.", "r²SCAN": 0.0, "HSE06": 1.0}, {"member": "Zn", "note": "It was also given starting structures that our other runs suggested, which other members may have lacked.", "r²SCAN": 0.0}, {"member": "Ru", "note": "It was also given starting structures that our other runs suggested, which other members may have lacked. At a charge of +2 and +1 it has taken one Cu's site in r²SCAN, so the atom without a site is the host's.", "r²SCAN": 1.0, "HSE06": 0.0}, {"member": "Ag", "note": "It was also given starting structures that our other runs suggested, which other members may have lacked.", "r²SCAN": 1.0, "HSE06": 1.0}, {"member": "Pt", "note": "It was also given starting structures that our other runs suggested, which other members may have lacked. At a charge of +1 and 0 it has taken one Cu's site in r²SCAN, so the atom without a site is the host's.", "r²SCAN": 0.0, "HSE06": 0.0}], "agreement": {"HSE06 against r²SCAN": {"on_each_member's_sign": {"agree": 5, "disagree": 0, "too_close_to_tell": 9}, "on_each_pair's_order": {"agree": 41, "disagree": 1, "too_close_to_tell": 49}, "mean_difference": -0.0714, "mean_absolute_difference_as_percent_of_the_mean_size": 50.0, "mean_absolute_difference_in_changes_between_members_as_percent_of_their_mean_size": 63.8}}}, {"quantity": "the distance from the guest to its nearest atom at that charge, in Å", "methods_and_checks": ["It is VASP's, in the first supercell, after a search in PBEsol, and wasn't checked against measurement. Each functional relaxes from the last one's structure, and stops once it's predicted to gain under 8 meV more (16 in r²SCAN, after its first step), so distances may be a few hundredths of an Å off its own minimum, or still the last one's."], "members": [{"member": "H", "note": "It was also given starting structures that our other runs suggested, which other members may have lacked.", "r²SCAN": 1.79}, {"member": "Li", "note": "It was also given starting structures that our other runs suggested, which other members may have lacked.", "r²SCAN": 2.07}, {"member": "C", "note": "It was also given starting structures that our other runs suggested, which other members may have lacked. At a charge of +2 it has taken one O's site in r²SCAN, so the atom without a site is the host's."}, {"member": "N", "note": "It was also given starting structures that our other runs suggested, which other members may have lacked.", "r²SCAN": 1.78}, {"member": "F", "r²SCAN": 2.11}, {"member": "Na", "r²SCAN": 2.23}, {"member": "Cl", "r²SCAN": 2.25}, {"member": "Cr", "note": "It was also given starting structures that our other runs suggested, which other members may have lacked. At a charge of +2 and 0 it has taken one Cu's site in r²SCAN, so the atom without a site is the host's.", "r²SCAN": 1.9}, {"member": "Mn", "note": "It was also given starting structures that our other runs suggested, which other members may have lacked. At a charge of +1 and 0 it has taken one Cu's site in r²SCAN, so the atom without a site is the host's.", "r²SCAN": 1.95}, {"member": "Fe", "note": "At a charge of +1 it has taken one Cu's site in r²SCAN, so the atom without a site is the host's.", "r²SCAN": 1.86}, {"member": "Co", "note": "It was also given starting structures that our other runs suggested, which other members may have lacked. At a charge of 0 and −1 it has taken one Cu's site in r²SCAN, so the atom without a site is the host's.", "r²SCAN": 1.86}, {"member": "Ni", "note": "At a charge of 0 it has taken one Cu's site in r²SCAN, so the atom without a site is the host's.", "r²SCAN": 1.84}, {"member": "Zn", "note": "It was also given starting structures that our other runs suggested, which other members may have lacked.", "r²SCAN": 1.96}, {"member": "Ru", "note": "It was also given starting structures that our other runs suggested, which other members may have lacked. At a charge of +2 and +1 it has taken one Cu's site in r²SCAN, so the atom without a site is the host's.", "r²SCAN": 1.99}, {"member": "Ag", "note": "It was also given starting structures that our other runs suggested, which other members may have lacked.", "r²SCAN": 2.44}, {"member": "Pt", "note": "It was also given starting structures that our other runs suggested, which other members may have lacked. At a charge of +1 and 0 it has taken one Cu's site in r²SCAN, so the atom without a site is the host's.", "r²SCAN": 2.05}]}]}